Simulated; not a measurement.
{"formula": "Ca2Sn", "space_group": "Pnma", "property": "band gap under pressure", "method": {"name": "r²SCAN, from cells of slightly less and more volume with the shape and atoms relaxed, at 0 K", "program": "dft", "known_error": "In our tests of r²SCAN on nine mostly stiff crystals without moments, the gap's dE/d ln V was on average 1.0 eV from the measured one and its dE/dP 7 meV per GPa, though a soft crystal's error per GPa can be many times that."}, "notes": ["The remaining notes are on the crystal's structure and ground state.", "The ground state's two gaps alone don't show whether spin–orbit coupling has inverted the bands."], "caution": "Some of these results are doubtful; see the notes after them.", "values": {"gap_slope_with_pressure_meV_per_GPa": -141, "gap_slope_with_log_volume_eV": 4.29, "least_direct_gap_slope_with_log_volume_eV": 4.29, "hydrostatic_bulk_modulus_GPa": 30.4}, "structure": {"cell": {"a": 7.926, "b": 5.067, "c": 9.532}, "sites": [["Ca", "4c", 0.0216, 0.25, 0.1839], ["Ca", "4c", 0.1574, 0.25, 0.5715], ["Sn", "4c", 0.2508, 0.25, 0.8921]], "relaxed_in": "r²SCAN", "starting_structure": "a calculated one from the Materials Project"}, "ground_state": {"method": "r²SCAN", "program": "dft", "energy_above_hull_meV_per_atom": 0, "band_gap_eV": 0.31, "band_gap_with_spin_orbit_eV": 0.3, "magnetic_order": "none"}, "notes_on_the_results": {"notes": ["With 1% less and more volume (steps of 0.01 in ln V), and the shape and atoms relaxed, the pressure changes by +0.30 and −0.31 GPa, which is a bulk modulus of 30.4 GPa. Each 1% of volume changes a by 0.64%, b by 0.11% and c by 0.26%.", "The r²SCAN gap changes by −44 meV when squeezed and by +42 meV when stretched, so dE/d ln V is 4.29 eV and dE/dP is −141.0 meV per GPa.", "The gap stays direct, so the least direct gap has nearly the same slope.", "Spin–orbit coupling may invert the bands, and these values, which leave it out, could then be far off.", "The remaining notes are on the crystal's structure and ground state.", "In r²SCAN, a gap as narrow as this crystal's is often half the real one, or less."]}, "run_times": {"this_property": ["r²SCAN relaxation in a fixed cell, 8 runs (12 atoms, 108 k-points): from 7 s (1 step) to 16 s (3 steps) on 16 vCPUs (AMD EPYC), summing to 87 s.", "r²SCAN single point with band energies, 3 runs (12 atoms, 60 k-points, bands at 52 k-points): 9 to 12 s each on 16 vCPUs, summing to 32 s.", "Together these used 32 vCPU-minutes."]}}